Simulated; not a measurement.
{"material": "amorphous Zr₆₅Al₃₅ oxynitride with 40% N", "family": "amorphous high-κ oxides", "design": {"base": "Zr", "second": "Al", "second_percent": 35, "third": null, "third_percent": 0, "fourth": null, "fourth_percent": 0, "nitrogen": 40}, "nominal_atomic_percent": {"Al": 13.88, "N": 24.13, "O": 36.2, "Zr": 25.79}, "method": "One cell of this glass, which learned potentials quenched from the melt and DFT then relaxed. One cell's values scatter about the glass's. Springs kept the hot anions from pairing. So fast a quench leaves more disorder than a real glass has, and the composition may really crystallise or unmix. VASP then calculated the cells in r²SCAN+rVV10 at one k-point, without spin. A cell counts as relaxed if no force is over 0.15 eV/Å. A learned potential proposes how the ions follow a strain or a field, and directions in which it slides are pinned. That can leave one cell's modulus a fifth too high. The moduli are Voigt's averages, an upper bound. Neighbours are counted within 1.32 times the cation's usual distance to its three nearest anions, and their means are over the cations. The mean bond length averages each kind of bond's median. The formation energy is from the elements' crystals and molecules, whose runs had their own cutoff and k-meshes, with no correction. The electrons' responses are plain r²SCAN's. The spectrum is of independent electrons on a finer mesh, with the empty bands raised by HSE06's shift. Tauc's line is fitted where α is 30,000 to 200,000 per cm, and no gap is given where it ends well below the cells' lowest transitions. The index is at 633 nm, from ε∞ in a finite field, with that spectrum's dispersion.", "check_against_measurements": {"summary": "Against measurements on dense films and bulk glasses of oxides and oxynitrides, this method's mean error, and its root-mean-square error in a change, were: density 1% low and 5% (45 cases); Young's modulus 18% low and 21% (29 cases); index 1% high and 3% (34 cases); dielectric constant κ 3% low and 37% (76 cases); Tauc gap 13% low and 23% (31 cases, and 1 with no value). Over amorphous materials of all sorts, they were 1% high and 2% for 50 bond lengths, and 1% high and 13% for 53 coordination numbers. No formation energy or thermal conductivity was compared.", "properties": {"density": {"bar": "met", "least_change_taken_as_resolved": "12%"}, "Young's modulus": {"bar": "missed, with an error in a change of 21% (23% among films), against a bar of 11% and 64% for predicting no change", "least_change_taken_as_resolved": "26%"}, "refractive index": {"bar": "missed, with an error in a change of 4.1% among films, against a bar of 3.5% and 19% for predicting no change", "least_change_taken_as_resolved": "7%"}, "dielectric constant κ": {"bar": "missed, with an error in a change of 37% (45% among films), against a bar of 15% and 90% for predicting no change", "least_change_taken_as_resolved": "57%"}, "Tauc gap": {"bar": "missed, with an error in a change of 23%, against a bar of 9% and 39% for predicting no change", "least_change_taken_as_resolved": "26%"}, "mean bond length": {"bar": "missed, with an error in a change of 2.7% among films, against a bar of 2% and 22% for predicting no change", "least_change_taken_as_resolved": "4%"}, "mean coordination number": {"bar": "missed, with an error in a change of 13% (15% among films), against a bar of 10% and 69% for predicting no change", "least_change_taken_as_resolved": "17%"}}}, "known_limit": "In the comparison with measurements, five of nine films with much La or Zr had a calculated κ of 1.6 to 1.8 times the measured one, though two of LaLuO₃ had a third too little. So a rise in κ that comes from adding either may not be real.", "atoms_in_the_cell": {"Al": 14, "N": 24, "O": 35, "Zr": 25}, "density_g_per_cm3": 4.9, "youngs_modulus_gpa": 145.182, "mean_coordination": 5.513, "mean_bond_length_angstrom": 2.074, "formation_energy_ev_per_atom": -2.641, "static_dielectric_constant": 31.508, "refractive_index": 2.354, "tauc_gap_ev": 3.51, "bulk_modulus_gpa": 137.886, "shear_modulus_gpa": 54.806, "electronic_dielectric_constant": 5.232, "hse06_gap_between_levels_at_gamma_ev": 3.527, "failures": [], "structure_from_the_learned_potential": {"cubic_cell_side_angstrom": 10.661, "positions_angstrom": {"Al": [[5.191, 9.857, 6.793], [4.407, 2.018, 7.799], [3.094, 10.377, 5.562], [9.394, 5.951, 3.819], [2.07, 2.105, 10.2], [9.522, 2.856, 7.215], [0.105, 8.479, 5.83], [4.913, 1.638, 4.285], [7.617, 4.015, 4.464], [9.718, 4.799, 9.878], [7.292, 7.618, 2.503], [7.532, 5.363, 1.413], [9.607, 2.03, 10.078], [10.178, 7.279, 1.252]], "N": [[9.489, 4.094, 3.903], [5.56, 3.463, 10.275], [0.16, 6.14, 10.641], [7.065, 5.725, 7.691], [2.354, 6.642, 8.223], [9.078, 3.322, 8.878], [6.352, 0.443, 3.962], [3.327, 1.176, 9.116], [10.28, 6.826, 5.168], [5.957, 3.162, 4.923], [1.895, 9.256, 9.929], [10.319, 3.364, 0.675], [1.01, 5.419, 2.878], [6.123, 6.517, 1.707], [0.68, 2.073, 3.474], [9.477, 0.154, 1.895], [4.646, 8.891, 5.235], [8.798, 6.622, 2.222], [3.768, 3.833, 7.576], [2.273, 5.522, 5.568], [3.441, 0.331, 3.826], [5.373, 8.082, 7.477], [4.622, 0.977, 6.236], [0.041, 9.003, 7.665]], "O": [[2.99, 3.182, 4.326], [4.943, 8.536, 10.092], [1.576, 0.52, 6.209], [7.392, 3.809, 2.352], [10.336, 5.609, 8.123], [9.91, 9.81, 4.908], [8.93, 0.458, 9.395], [9.933, 8.683, 0.125], [7.145, 9.269, 1.889], [3.277, 9.6, 7.314], [7.693, 5.813, 4.806], [0.594, 1.286, 9.584], [7.626, 8.972, 9.416], [0.386, 3.235, 6.387], [4.703, 2.26, 2.548], [8.085, 1.883, 0.639], [1.781, 3.838, 9.407], [9.264, 1.132, 6.852], [0.748, 8.257, 2.255], [2.18, 0.659, 0.99], [6.247, 2.28, 7.873], [3.983, 9.257, 1.621], [8.015, 5.213, 10.382], [2.734, 3.127, 0.893], [5.103, 6.039, 9.761], [8.666, 1.499, 4.333], [4.835, 6.168, 5.619], [8.216, 7.905, 6.883], [3.014, 5.773, 0.536], [8.21, 3.581, 6.276], [6.976, 10.307, 6.784], [5.864, 0.476, 0.333], [1.882, 8.538, 5.348], [3.593, 7.201, 2.999], [7.187, 8.391, 4.108]], "Zr": [[0.804, 7.624, 9.182], [8.9, 5.976, 6.694], [1.678, 4.843, 7.524], [1.847, 7.061, 3.762], [1.294, 4.709, 1.0], [4.206, 4.273, 5.597], [8.695, 9.803, 7.847], [4.383, 7.196, 1.011], [3.874, 4.495, 9.78], [7.864, 10.386, 0.323], [0.974, 4.074, 4.453], [3.411, 7.475, 6.607], [2.643, 1.831, 2.668], [9.44, 2.559, 2.392], [7.03, 3.986, 8.778], [0.601, 9.923, 1.072], [1.63, 10.552, 8.292], [10.615, 1.073, 5.154], [6.42, 7.329, 8.96], [8.205, 10.255, 3.577], [3.977, 10.188, 10.505], [6.122, 2.401, 1.153], [6.386, 7.429, 5.753], [5.003, 9.582, 3.385], [6.994, 1.626, 6.021]]}}, "structure_relaxed_by_dft": {"cubic_cell_side_angstrom": 10.64, "positions_angstrom": {"Al": [[5.185, 9.851, 6.786], [4.409, 2.012, 7.783], [3.08, 10.327, 5.558], [9.416, 5.913, 3.78], [2.065, 2.099, 10.199], [9.502, 2.861, 7.214], [0.087, 8.435, 5.823], [4.901, 1.616, 4.269], [7.606, 4.009, 4.437], [9.693, 4.81, 9.851], [7.27, 7.576, 2.492], [7.498, 5.327, 1.41], [9.572, 2.032, 10.06], [10.127, 7.291, 1.23]], "N": [[9.47, 4.069, 3.923], [5.569, 3.441, 10.291], [0.157, 6.141, 10.622], [7.091, 5.77, 7.681], [2.357, 6.633, 8.224], [9.042, 3.332, 8.869], [6.317, 0.438, 3.817], [3.314, 1.194, 9.1], [10.313, 6.771, 5.139], [5.96, 3.144, 4.906], [1.888, 9.252, 9.909], [10.278, 3.375, 0.682], [1.003, 5.414, 2.902], [6.091, 6.477, 1.71], [0.665, 2.08, 3.491], [9.481, 0.184, 1.897], [4.609, 8.882, 5.256], [8.774, 6.582, 2.207], [3.803, 3.832, 7.582], [2.311, 5.513, 5.594], [3.424, 0.317, 3.821], [5.4, 8.092, 7.474], [4.641, 0.981, 6.215], [0.063, 8.997, 7.642]], "O": [[2.965, 3.17, 4.355], [4.922, 8.5, 10.094], [1.577, 0.523, 6.191], [7.384, 3.78, 2.362], [10.313, 5.613, 8.111], [9.886, 9.763, 4.888], [8.927, 0.46, 9.346], [9.897, 8.69, 0.111], [7.227, 9.198, 1.826], [3.277, 9.593, 7.333], [7.69, 5.807, 4.778], [0.585, 1.286, 9.615], [7.612, 8.958, 9.353], [0.385, 3.268, 6.408], [4.664, 2.294, 2.566], [8.07, 1.869, 0.625], [1.773, 3.812, 9.398], [9.259, 1.143, 6.839], [0.728, 8.241, 2.236], [2.193, 0.674, 0.998], [6.254, 2.262, 7.878], [3.938, 9.233, 1.603], [7.99, 5.223, 10.361], [2.726, 3.135, 0.897], [5.09, 5.993, 9.747], [8.631, 1.481, 4.329], [4.869, 6.153, 5.643], [8.296, 7.907, 6.754], [2.994, 5.758, 0.545], [8.189, 3.588, 6.28], [6.975, 10.274, 6.691], [5.845, 0.459, 0.318], [1.878, 8.523, 5.355], [3.598, 7.267, 3.032], [7.099, 8.379, 4.065]], "Zr": [[0.808, 7.62, 9.166], [8.901, 5.933, 6.639], [1.685, 4.832, 7.536], [1.808, 7.09, 3.736], [1.267, 4.707, 1.017], [4.204, 4.273, 5.586], [8.683, 9.78, 7.791], [4.354, 7.168, 1.014], [3.868, 4.445, 9.793], [7.857, 10.364, 0.284], [0.962, 4.062, 4.468], [3.412, 7.444, 6.592], [2.631, 1.844, 2.683], [9.411, 2.541, 2.382], [7.002, 3.999, 8.763], [0.589, 9.937, 1.058], [1.622, 10.548, 8.271], [10.573, 1.037, 5.143], [6.39, 7.318, 8.995], [8.161, 10.218, 3.545], [3.949, 10.175, 10.469], [6.107, 2.357, 1.194], [6.405, 7.423, 5.762], [4.93, 9.508, 3.378], [6.985, 1.646, 6.011]]}}, "run_times": ["melt and quench on the learned potential PET-MAD-S 1.6 (with VASP's single points, to correct its pressure), 6 runs (96 to 101 atoms): 6,327 to 14,544 s each on 4 vCPUs (AMD EPYC).", "r²SCAN+rVV10 relaxation in VASP, 6 runs (96 to 101 atoms): 320 to 496 s each on 16 vCPUs (AMD EPYC, Intel Xeon).", "r²SCAN response to a field in VASP, 4 runs (98 to 101 atoms): 1,684 to 3,033 s each on 16 vCPUs (AMD EPYC).", "r²SCAN+rVV10 force constants in VASP, 4 runs (98 to 101 atoms): 504 to 937 s each on 16 vCPUs (AMD EPYC).", "r²SCAN+rVV10 elastic constants in VASP, 6 runs (96 to 101 atoms): 795 to 1,152 s each on 16 vCPUs (AMD EPYC).", "HSE06 levels in VASP, 4 runs (98 to 101 atoms): 266 to 439 s each on 16 vCPUs (AMD EPYC).", "r²SCAN optical spectrum in VASP, 4 runs (98 to 101 atoms): 682 to 1,261 s each on 16 vCPUs (AMD EPYC)."]}